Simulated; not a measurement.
{"formula": "C10H32CoN6O16S2", "space_group": "P-1", "property": "Bader charges", "method": {"name": "r²SCAN+U+rVV10 (U = 2.3 eV on Co), with Bader's analysis of the density", "program": "our DFT code", "known_error": "In our tests on over 100 crystals, our DFT code's and VASP's mean charges of an element differed by 0.01 e in the median, and by about 0.3 e at most, in perchlorates, where our DFT code's match a calculation with all the electrons."}, "notes": ["Sites are numbered by element in the order of the structure's list, and are given only where an element's atoms differ by 0.05 e or more.", "A Bader charge is not an oxidation state: in a salt it's usually smaller, and in an alloy it also counts how the atoms share the space.", "Our own script averages the atoms' charges, and gives any maximum of the density on a bond between two like atoms of a non-metal or metalloid to those atoms.", "The remaining notes are on the crystal's structure and ground state.", "In our tests on oxides, the gap in r²SCAN with a U missed measured ones by 0.5 eV on average, and was about as often too wide as too narrow.", "r²SCAN+U+rVV10 can choose the wrong magnetic order, or give one to a crystal that really has none."], "caution": "The crystal's structure or ground state is in some doubt; see the notes after the results.", "values": {"mean_charges_e": {"N": -1.34, "H": 0.45, "Co": 1.5, "C": 0.55, "O": -1.34, "S": 4.07}, "charges_of_unlike_sites_e": {"N1": -1.37, "N2": -1.36, "N3": -1.29, "H1": 0.64, "H2": 0.53, "H3": 0.63, "H4": 0.64, "H5": 0.12, "H6": 0.55, "H7": 0.64, "H8": 0.07, "H9": 0.52, "H10": 0.63, "H11": 0.16, "H12": 0.09, "H13": 0.64, "H14": 0.63, "H15": 0.64, "H16": 0.07, "C1": 0.04, "C2": 1.71, "C3": 0.6, "C4": 0.46, "C5": -0.05, "O1": -1.26, "O2": -1.43, "O3": -1.27, "O4": -1.27, "O5": -1.42, "O6": -1.25, "O7": -1.42, "O8": -1.42}, "mean_basin_volumes_Å3": {"N": 15.6, "H": 3.1, "Co": 9.3, "C": 8.6, "O": 17.2, "S": 3.6}}, "structure": {"cell": {"a": 6.376, "b": 7.64, "c": 12.722, "alpha": 81.19, "beta": 80.66, "gamma": 73.54}, "sites": [["N", "2i", 0.1336, 0.6968, 0.5309], ["N", "2i", 0.1505, 0.4046, 0.3651], ["N", "2i", 0.2259, 0.2066, 0.5185], ["H", "2i", 0.0409, 0.6995, 0.1365], ["H", "2i", 0.0427, 0.4785, 0.3126], ["H", "2i", 0.1097, 0.7289, 0.8792], ["H", "2i", 0.1462, 0.2247, 0.0968], ["H", "2i", 0.1278, 0.9743, 0.3011], ["H", "2i", 0.2414, 0.6218, 0.5853], ["H", "2i", 0.258, 0.7618, 0.1342], ["H", "2i", 0.2514, 0.8978, 0.7331], ["H", "2i", 0.3083, 0.4163, 0.3544], ["H", "2i", 0.3466, 0.4063, -0.0099], ["H", "2i", 0.3853, 0.7846, 0.4347], ["H", "2i", 0.3962, 0.0694, 0.7061], ["H", "2i", 0.385, 0.0879, 0.8892], ["H", "2i", 0.4326, 0.3846, 0.0997], ["H", "2i", 0.4388, 0.8821, 0.9435], ["H", "2i", 0.453, 0.9013, 0.6176], ["Co", "1a", 0, 0, 0], ["C", "2i", 0.0704, 0.8957, 0.3725], ["C", "2i", 0.083, 0.3049, 0.4514], ["C", "2i", 0.1532, 0.1044, 0.6034], ["C", "2i", 0.2109, 0.7936, 0.4431], ["C", "2i", 0.3215, 0.9849, 0.6698], ["O", "2i", 0.0225, 0.168, 0.1139], ["O", "2i", 0.14, 0.3978, 0.7759], ["O", "2i", 0.1463, 0.7582, 0.0905], ["O", "2i", 0.3204, 0.996, 0.934], ["O", "2i", 0.3522, 0.5438, 0.8593], ["O", "2i", 0.3619, 0.3258, 0.0577], ["O", "2i", 0.4316, 0.5123, 0.6686], ["O", "2i", 0.481, 0.7562, 0.1998], ["S", "2i", 0.3609, 0.424, 0.7756]], "relaxed_in": "r²SCAN+U+rVV10 (U = 2.3 eV on Co)", "starting_structure": "a measured one from the Crystallography Open Database"}, "ground_state": {"method": "r²SCAN+U+rVV10", "program": "our DFT code", "energy_above_hull_meV_per_atom": 99, "magnetic_order": "ferromagnetic", "kind_of_order_is_decided_in_this_method": false}, "notes_on_the_results": {"notes": ["The remaining notes are on the crystal's structure and ground state.", "The magnetic order is undecided, since the lowest states are too close to rank with confidence."]}, "run_times": {"this_property": ["Our DFT code, r²SCAN+U+rVV10 single point with Bader charges (67 atoms, 80 k-points, spin-polarised): 3.0 min on 16 vCPUs (Intel Xeon)."]}}